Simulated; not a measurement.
{"step": "BH2* → BH* + H*", "face": "Co(0001)", "about": "Part of a network of reactions for the thermal atomic layer deposition of Co on itself. The slab was cut from the crystal at rev-vdW-DF2's lattice (a = 2.478, c = 4.003 Å), and is 6.0 Å thick, with its lowest 50% of atoms held. It's a magnet in rev-vdW-DF2, with up to 1.7 μB on an atom, and the learned potentials that proposed its structures take no spin. In rev-vdW-DF2's tests of this slab with Cl, CO and an adatom, a finer k-mesh than the energies' moved an energy of adsorption by up to 0.02 eV (1.2%), a wider cell (where the site was the same) by 0.01 eV (0.7%), and more held layers by 0.02 eV (0.9%), where the percentages are of those energies' mean size. r²SCAN+rVV10 makes the clean slab a stronger magnet than rev-vdW-DF2 does (1.80 μB an atom against 1.67), and can stand apart on it: counted from CH₄ and H₂, it puts a C atom 0.67 eV higher, against at most 0.13 on the pure metals without spin.", "method": "Plane-wave PAW DFT in our DFT code. rev-vdW-DF2 made the structures and vibrations, from starts that learned potentials proposed, and r²SCAN+rVV10, optB88-vdW and RPBE are single points on those structures. optB88-vdW is close kin to rev-vdW-DF2, so their agreement shows little, and RPBE has no dispersion, so it binds large fragments too weakly. A star marks what is adsorbed. Each fragment is alone in its cell on a clean face, where a film that grows is crowded and rough. Energies are electronic, with no zero-point energy unless they say so. The slab is Co64, with its lowest 32 atoms held, in a cell of 0.85 nm² by 22.5 Å, with a dipole correction. Its k-mesh is 2×2 shifted for structures and 3×3 shifted for energies, which are extrapolated from a Gaussian smearing of 0.2 eV. Each energy had a search for lower electronic states. rev-vdW-DF2's also tested for a magnet, and the other methods have spin only where it found one. Wavenumbers are with the slab held still, so by the reduced mass the stretch of a bond to one of its atoms is too low, by up to about half where that atom is much the lighter. Reactants and products are each at their lowest found, and apart, from runs that aren't among those timed here. Atoms count as bonded within 1.22 times the sum of their covalent radii plus 0.1 Å, and hollows of different stacking aren't told apart.", "search": "The learned potential PET-MAD began 18 scans and 40 guesses with the bonds half made, and refined the lowest, which it also tried at 24 other places. Another learned potential climbed from 32 copies of the lowest tops. DFT tried 4 of the lowest paths, and a lower one may exist. Moves between sites and conformers are taken to be faster than the step. One calculator jumped between all these structures, which is the likely cause of any warning on its trajectory's energy.", "known_errors": ["Against 15 barriers of small molecules on Ru, Rh, Ir and NiAl, derived from measurements (three are those of functionals that match molecular beams, one of them RPBE), the mean absolute error was 0.41 eV (46% of the mean size) in rev-vdW-DF2, 0.50 (55%) in r²SCAN+rVV10, 0.35 (39%) in optB88-vdW and 0.16 (18%) in RPBE. On average rev-vdW-DF2 put the 7 from the gas 0.56 eV (77%) too low, the 5 splittings on the surface 0.29 eV (31%) too low and the 3 recombinations 0.28 eV (22%) too high. In rev-vdW-DF2, 29 differences between them of over 0.2 eV (0.87 on average) were 58% off, and 86% had the right sign. So rev-vdW-DF2 missed our pass mark (0.2 eV and 25%, with differences under 50% off and 85% right in sign). RPBE met it. Trends between faces are barely tested. No measured case had a halogen, a precursor or a large ligand, or was on Mo or a silicide.", "A random 162 steps were searched again on PET-MAD alone, about three times as hard and from another seed. In rev-vdW-DF2 its top was over 0.1 eV lower (about 14% of a typical barrier) in 24, and that much higher in 11. Only 10 of the lower ones were converged saddles that lead to the products, and those were at most 0.5 eV lower.", "As a test of the program alone, VASP made r²SCAN+rVV10 single points on the same structures for 1099 steps of smaller fragments without spin. Its barriers differed from our DFT code's by a mean 0.004 eV (0.6% of their mean size), and by at most 0.03."], "outcome": "The top is a saddle that was converged on DFT's forces, with a negative curvature along its mode. DFT relaxations from its two sides gave the structures before and after it. Those could stop at 0.05 eV/Å, so either may be a shelf and no true minimum.", "top_above_the_reactants_eV": {"rev-vdW-DF2": 0.15, "r²SCAN+rVV10": 0.21, "optB88-vdW": 0.17, "RPBE": 0.18, "range": "0.06 eV, 34% of their mean size (0.06 eV without RPBE)"}, "reaction_energy_eV": {"rev-vdW-DF2": -0.08, "r²SCAN+rVV10": -0.01, "optB88-vdW": -0.07, "RPBE": -0.03, "range": "0.07 eV, of values near zero (0.07 eV without RPBE)", "signs": "too near zero to tell"}, "rates": {"about": "By transition-state theory, at kT/h over the highest in free energy of the top and the two sides, with no tunnelling, diffusion or count of equivalent paths. Where two fragments meet, a constant is per site, and is to be multiplied by both coverages. The adsorbate's atoms vibrate harmonically on a rigid slab, with imaginary modes and those under 50 cm⁻¹ raised to that, which understates the entropy of what is loosely bound.", "°C": [200, 300, 400], "forward": {"rev-vdW-DF2_zero_point_change_to_the_top_eV": -0.07, "rev-vdW-DF2_prefactor_over_the_top_at_300_°C_per_s": "1.8e+13", "log10_rate_constant_per_s": {"rev-vdW-DF2": [12.3, 12.6, 12.7], "r²SCAN+rVV10": [11.7, 12.0, 12.3], "optB88-vdW": [12.2, 12.4, 12.6], "RPBE": [12.0, 12.3, 12.5], "range": [0.6, 0.6, 0.4], "range_without_RPBE": [0.6, 0.6, 0.4]}}, "backward": {"rev-vdW-DF2_zero_point_change_to_the_top_eV": -0.04, "rev-vdW-DF2_prefactor_over_the_top_at_300_°C_per_s": "2.8e+13", "log10_rate_constant_per_s": {"rev-vdW-DF2": [11.3, 11.8, 12.1], "r²SCAN+rVV10": [11.3, 11.8, 12.1], "optB88-vdW": [11.2, 11.7, 12.0], "RPBE": [11.5, 11.9, 12.2], "range": [0.3, 0.2, 0.2], "range_without_RPBE": [0.1, 0.1, 0.1]}}}, "in_rev-vdW-DF2": {"apart": {"BH2*": "B to 3 Co; H to 1 Co", "BH*": "B to 3 Co", "H*": "H to 3 Co"}, "along_the_path": {"before": {"eV_against_the_top_on_the_structures_mesh": -0.15, "parting_B1–H2_Å": 1.36, "bonded": "B to 3 Co; H to 1 Co"}, "top": {"eV_against_the_top_on_the_structures_mesh": 0.0, "parting_B1–H2_Å": 1.88, "bonded": "B to 3 Co; H to 1 Co"}, "after": {"eV_against_the_top_on_the_structures_mesh": -0.24, "parting_B1–H2_Å": 2.82, "bonded": "B to 3 Co; H to 3 Co"}}, "at_the_top": {"bonds_to_the_slab_Å": {"B1–Co(s)": [1.89, 2.07, 2.08], "H2–Co(s)": [1.51]}, "own_bonds_Å": {"B1–H3": 1.2}, "bader_charge_e": -0.16, "bader_charges_e": {"B1": 0.56, "H2": -0.15, "H3": -0.57}, "work_function_eV": {"clean": 5.21, "with_it": 5.2}, "d_band_centre_of_the_bonded_atoms_when_clean_eV": -1.39, "moment_of_the_cell_μB": {"clean": 106.89, "with_it": 105.23}, "largest_move_of_a_slab_atom_Å": 0.06, "wavenumbers_cm-1": "585i 143 176 293 535 552 700 1830 2546", "structure_Å": "B1 0.00 0.00 1.40; H2 -1.65 -0.91 1.40; H3 0.18 0.11 2.58; Co(s) -1.10 -0.64 0.01; Co(s) 0.20 1.55 0.04; Co(s) 1.44 -0.61 0.04"}}, "run_times": ["a search for a fragment's poses with the learned potential PET-MAD (67 atoms): 170 s on 16 vCPUs (Intel Xeon).", "a search for a step's saddles with the learned potential PET-MAD (67 atoms): 336 s on 16 vCPUs (AMD EPYC).", "rev-vdW-DF2 search for a saddle and its ends in our DFT code, with the learned potential PET-MAD choosing the steps, 2 runs (67 atoms): 515 to 1,158 s each on 16 vCPUs (AMD EPYC, Intel Xeon).", "rev-vdW-DF2 relaxation of a slab in our DFT code (64 atoms): 82 s on 16 vCPUs (Intel Xeon).", "rev-vdW-DF2 single point on a slab in our DFT code, with a search for lower electronic states, 3 runs (64 to 67 atoms): 138 to 294 s each on 16 vCPUs (Intel Xeon).", "r²SCAN+rVV10 single point on a slab in our DFT code, with a search for lower electronic states, 2 runs (64 to 67 atoms): 241 to 280 s each on 16 vCPUs (AMD EPYC).", "optB88-vdW single point on a slab in our DFT code, with a search for lower electronic states, 2 runs (64 to 67 atoms): 166 to 277 s each on 16 vCPUs (AMD EPYC, Intel Xeon).", "RPBE single point on a slab in our DFT code, with a search for lower electronic states, 2 runs (64 to 67 atoms): 124 to 502 s each on 16 vCPUs (AMD EPYC, Intel Xeon).", "searches for saddles and their ends with a learned potential, and not DFT (67 atoms): 15 s on one shared H100.", "rev-vdW-DF2 force constants of an adsorbate by finite differences in our DFT code (67 atoms): 524 s on 16 vCPUs (AMD EPYC)."]}